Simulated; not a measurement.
{"formula": "C6H4CsNO3", "space_group": "P2_1/c", "property": "electric field gradients and quadrupole couplings", "method": {"name": "r²SCAN+rVV10", "program": "dft", "known_error": "In our tests on 74 crystals, 83 quadrupole couplings of various elements lay typically 10% from the measured ones, and within 25% four times in five, though small ones can be far off."}, "notes": ["The gradients are for atoms at rest. Vzz is the tensor's principal value of largest size. A coupling is the size of eQVzz/h, for the isotope's tabulated quadrupole moment Q (Stone, IAEA, INDC(NDS)-0833, 2021). A site's number counts its element's sites in the structure's order.", "Our tests had no ²H, and no ¹⁴N in a molecule. Where water or a CH₃, NH₃ or NH₄ group turns, a measured coupling is an average, and can be far smaller.", "The remaining notes are on the crystal's structure and ground state.", "The gap in r²SCAN+rVV10 is typically 20 to 30% too narrow, by our tests."], "caution": "Some of these results are doubtful; see the notes after them.", "structure": {"cell": {"a": 8.124, "b": 7.637, "c": 11.691, "beta": 91.81}, "sites": [["Cs", "4e", 0.0095, 0.1448, 0.1293], ["C", "4e", 0.2112, 0.6348, 0.1298], ["C", "4e", 0.2638, 0.1539, 0.3862], ["C", "4e", 0.337, 0.0095, 0.3405], ["C", "4e", 0.3615, 0.2038, 0.93], ["C", "4e", 0.397, 0.6327, 0.1226], ["C", "4e", 0.4906, 0.0041, 0.6632], ["O", "4e", 0.1438, 0.4945, 0.1576], ["O", "4e", 0.1415, 0.7204, 0.6112], ["O", "4e", 0.3035, 0.0677, 0.9731], ["N", "4e", 0.4704, 0.7235, 0.5788], ["H", "4e", 0.131, 0.1659, 0.3904], ["H", "4e", 0.2613, 0.5952, 0.8044], ["H", "4e", 0.3979, 0.6213, 0.5483], ["H", "4e", 0.4294, 0.1172, 0.6975]], "relaxed_in": "r²SCAN+rVV10", "starting_structure": "a measured one from the Crystallography Open Database"}, "values": {"sites": {"Cs": {"Vzz_1e21_V_per_m2": -6.96, "asymmetry": 0.72, "isotope": "133Cs", "quadrupole_coupling_size_MHz": 0.577, "highest_NQR_line_MHz": 0.117}, "C1": {"Vzz_1e21_V_per_m2": 3.33, "asymmetry": 0.05}, "C2": {"Vzz_1e21_V_per_m2": 2.37, "asymmetry": 0.43}, "C3": {"Vzz_1e21_V_per_m2": 3.76, "asymmetry": 0.17}, "C4": {"Vzz_1e21_V_per_m2": -2.8, "asymmetry": 0.98}, "C5": {"Vzz_1e21_V_per_m2": -3.1, "asymmetry": 0.61}, "C6": {"Vzz_1e21_V_per_m2": 2.22, "asymmetry": 0.12}, "O1": {"Vzz_1e21_V_per_m2": -13.4, "asymmetry": 0.4, "isotope": "17O", "quadrupole_coupling_size_MHz": 8.31, "highest_NQR_line_MHz": 2.42}, "O2": {"Vzz_1e21_V_per_m2": -13.5, "asymmetry": 0.4, "isotope": "17O", "quadrupole_coupling_size_MHz": 8.38, "highest_NQR_line_MHz": 2.44}, "O3": {"Vzz_1e21_V_per_m2": -13.0, "asymmetry": 0.74, "isotope": "17O", "quadrupole_coupling_size_MHz": 8.03, "highest_NQR_line_MHz": 2.22}, "N": {"Vzz_1e21_V_per_m2": -3.62, "asymmetry": 0.79, "Vzz_axis": "at 90° to the line to its nearest atom, an H", "isotope": "14N", "quadrupole_coupling_size_MHz": 1.79, "highest_NQR_line_MHz": 1.7}, "H1": {"Vzz_1e21_V_per_m2": 2.7, "asymmetry": 0.07, "isotope": "2H", "quadrupole_coupling_size_MHz": 0.186, "highest_NQR_line_MHz": 0.143}, "H2": {"Vzz_1e21_V_per_m2": 2.86, "asymmetry": 0.04, "isotope": "2H", "quadrupole_coupling_size_MHz": 0.198, "highest_NQR_line_MHz": 0.15}, "H3": {"Vzz_1e21_V_per_m2": 2.65, "asymmetry": 0.14, "isotope": "2H", "quadrupole_coupling_size_MHz": 0.183, "highest_NQR_line_MHz": 0.143}, "H4": {"Vzz_1e21_V_per_m2": 2.94, "asymmetry": 0.05, "isotope": "2H", "quadrupole_coupling_size_MHz": 0.203, "highest_NQR_line_MHz": 0.155}}}, "ground_state": {"method": "r²SCAN+rVV10", "program": "dft", "energy_above_hull_meV_per_atom": 153, "magnetic_order": "none"}, "notes_on_the_results": {"notes": ["By Löwdin's projections, N's p orbital along the axis of Vzz holds 1.47 electrons, and the two across it 1.26 each on average. These counts move charge from anions to cations, so they compare only between sites with like neighbours, and to about 0.03 electron. In our tests such counts followed large changes of a gradient, but not always those of about 10%.", "Where the asymmetry is near 1, Vzz's sign and axis say little.", "The remaining notes are on the crystal's structure and ground state.", "Its volume ends 5% smaller than in the measured structure from which it began."]}, "run_times": {"this_property": ["r²SCAN+rVV10 single point with electric field gradients (60 atoms, 60 k-points): 24 s on 16 vCPUs (AMD EPYC).", "r²SCAN+rVV10 single point (60 atoms, 60 k-points): 42 s on 16 vCPUs (AMD EPYC).", "Together these used 18 vCPU-minutes."]}}